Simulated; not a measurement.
{"formula": "CuMg(SeO4)2", "space_group": "P2_1/c", "property": "relaxed structure and formation energy", "method": {"name": "r²SCAN", "program": "dft", "known_error": "On oxides and halides in our tests, it missed measured formation enthalpies by 0.07 eV per atom and volumes by 1% on average. Its competing phases and elements may have used any of our builds. Put on one zero, their energies agreed within 0.13 meV per atom in nine of ten, but about one magnetic run in fifty ended in another state."}, "notes": ["A learned potential took the relaxation's first steps, and DFT finished it. No distortion of lower symmetry was looked for, except any that an order of spins or orbitals brings, so the crystal may be unstable against one.", "The hull is built from a list of measured and predicted phases of these elements, in the same method. Most of those were relaxed by a learned potential and then loosely by DFT, which in a few left the potential's cell as it was.", "In our tests the cohesive energies of 22 transition metals missed by 0.4 eV per atom on average, and a compound carries its elements' errors in proportion.", "A label such as O1 counts that element's sites, in the structure's order.", "Through its 6 O, Cu shares edges with 2 Mg, and corners with 6 Se. Through its 6 O, Mg shares edges with 2 Cu, and corners with 6 Se. Through its 4 O, Se shares corners with 3 Cu and 3 Mg.", "The formation energy is relative to fcc Cu, hcp Mg, trigonal Se and O₂ molecules.", "Our list of phases has no other structure of this formula, so none was compared.", "r²SCAN can choose the wrong magnetic order, or give one to a crystal that really has none."], "caution": "Some of these results are doubtful; see the notes after them.", "values": {"formation_energy_eV_per_atom": -1.14, "energy_above_hull_meV_per_atom": 0, "cohesive_energy_eV_per_atom": 3.92, "band_gap_eV": 1.74, "gap_is_direct": false, "least_direct_gap_eV": 1.83, "density_g_per_cm3": 4.11, "volume_Å3_per_atom": 12.59, "magnetic_order": "antiferromagnetic", "kind_of_order_is_decided_in_this_method": true, "net_moment_μB_per_formula_unit": 0.0, "dimensions_of_bonding": 3, "is_polar": false, "nearest_neighbours_Å": {"Se–O": 1.63, "Cu–O": 1.9, "Mg–O": 2.02}, "neighbours": {"Cu": "6 O (2 at 1.90, 2 at 2.01 and 2 at 2.64 Å)", "Mg": "6 O (2 at 2.02, 2 at 2.09 and 2 at 2.13 Å) [MgO₆ octahedron, angles 81 to 99°]", "Se": "4 O (2 at 1.63, 1 at 1.65 and 1 at 1.69 Å) [SeO₄ tetrahedron, angles 104 to 115°]", "O1": "1 Se at 1.63 Å and 1 Mg at 2.02 Å", "O2": "1 Se at 1.69 Å, 1 Cu at 2.01 Å and 1 Mg at 2.13 Å", "O3": "1 Se at 1.65 Å and 1 Cu at 1.90 Å (Se–O–Cu 133°)", "O4": "1 Se at 1.63 Å, 1 Mg at 2.09 Å and 1 Cu at 2.64 Å"}, "shortest_distances_of_other_pairs_Å": {"Cu–Mg": 3.42}, "lowest_mixture_of_other_formulas": [{"formula": "CuSeO4", "space_group": "Pnma", "share_of_atoms": 0.5, "formation_energy_eV_per_atom": -0.693, "structure_is_from": "the Materials Project"}, {"formula": "MgSeO4", "space_group": "Cmcm", "share_of_atoms": 0.5, "formation_energy_eV_per_atom": -1.567, "structure_is_from": "the Materials Project"}], "energy_above_that_mixture_meV_per_atom": -10}, "structure": {"cell": {"a": 5.024, "b": 8.845, "c": 8.061, "beta": 122.52}, "sites": [["Cu", "2a", 0, 0, 0], ["Mg", "2d", 0.5, 0, 0.5], ["Se", "4e", 0.1857, 0.1834, 0.7257], ["O", "4e", 0.1515, 0.6352, 0.9676], ["O", "4e", 0.1784, 0.127, 0.2438], ["O", "4e", 0.2455, 0.1211, 0.9357], ["O", "4e", 0.4829, 0.1284, 0.7115]], "relaxed_in": "r²SCAN", "before_relaxation": {"source": "a guess, made by putting other elements into another crystal's structure, and relaxing or resizing it with learned potentials", "space_group": "P2_1/c", "cell": {"a": 5.052, "b": 8.861, "c": 8.066, "beta": 122.19}, "sites": [["Cu", "2a", 0, 0, 0], ["Mg", "2d", 0.5, 0, 0.5], ["Se", "4e", 0.1816, 0.1849, 0.7253], ["O", "4e", 0.1544, 0.6366, 0.9651], ["O", "4e", 0.176, 0.1249, 0.2425], ["O", "4e", 0.2383, 0.127, 0.9369], ["O", "4e", 0.4738, 0.1284, 0.7086]]}}, "notes_on_the_results": {"notes": ["The relaxed crystal is itself among the listed phases, one built by analogy with a form of CuMgS₂O₈.", "The band gap is indirect, from the zone-boundary point k = (0.5, 0, 0) to a point near k = (0.28, 0.45, −0.5). The least direct gap lies at the zone-boundary point k = (0.5, 0.5, −0.5). Here k is in the reciprocal axes of the conventional cell.", "Without a U, the gap in r²SCAN of a compound with moments on an open d shell can be several times too narrow."]}, "run_times": {"relaxation_and_ground_state": ["The learned potential PET-MAD, first guess at the structure, which DFT may not use (24 atoms): 11 s on 4 vCPUs (Intel Xeon).", "r²SCAN single point, 11 runs (spin-polarised): from 11 s (24 atoms, 36 k-points, light settings) to 38 s (24 atoms, 144 k-points) on 16 vCPUs (AMD EPYC), summing to 3.2 min.", "r²SCAN single point, 2 runs (24 atoms, light settings): 19 s (36 k-points) and 26 s (32 k-points, spin-polarised) on 4 vCPUs (AMD EPYC).", "r²SCAN relaxation (24 atoms, 36 k-points, spin-polarised, 5 steps): 21 s on 16 vCPUs (AMD EPYC).", "r²SCAN single point with band energies, 3 runs (24 atoms, 144 k-points, spin-polarised): from 39 s (bands at 15 k-points) to 60 s (bands at 135 k-points) on 16 vCPUs (AMD EPYC), summing to 2.4 min.", "Together these used 99 vCPU-minutes."]}}